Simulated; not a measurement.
{"formula": "LuVO4", "space_group": "I4_1/a", "property": "point defect", "of": {"defect": "Si on V's site"}, "method": {"name": "HSE06 supercell at one k-point, with the atoms held where r²SCAN left them after a search in PBEsol, and corrected for its size", "program": "VASP 6.6.1, with our DFT code for the band gap and the permittivities, and pydefect 0.10.1 for the correction", "known_error": "Only two deep acceptors' levels were checked, which were 0.06 and 0.13 eV deeper than measured; it binds localised holes less deeply than our study in r²SCAN, by up to 2 eV in the widest gaps."}, "notes": ["Charges from +3 to −1 were calculated, in a supercell of 60 atoms whose images lie 9.6 Å apart. There, at one mean-value k-point, away from Γ, VASP relaxed 16 defect structures with PBEsol, and then, with r²SCAN, the best at each charge that the defect held. A relaxation stops, often at its first step in the second functional, once it is predicted to gain under 4 meV more in the first or 8 meV in the second, and that gain is counted. One that runs out of steps may have up to 50 meV left. The size correction (after Kumagai and Oba) uses a static permittivity of 12.2 to 17.7 by axis.", "This Si has no valence electron left to give once the defect's charge is −1, so at +1 the further holes are on the host's atoms. Only the nearest neighbours are listed, so longer bonds may be left out.", "The remaining notes are on the crystal's structure and ground state.", "A real form can lie above another if it is made at high pressure or temperature. DFT can also misrank two forms, as r²SCAN puts rutile above anatase, and hcp Co above bcc.", "In our tests on thirteen oxides of pentavalent V, the gap in r²SCAN was from 13% narrower than the measured one to 30% wider, and more often wider."], "caution": "Some of these results are doubtful; see the notes after them.", "values": {"host_band_gap_eV": 4.17, "stable_charges": [1, 0, -1], "transition_levels": [{"charges": "+1/0", "above_valence_band_eV": 0.85, "below_conduction_band_eV": 3.32}, {"charges": "0/-1", "above_valence_band_eV": 0.87, "below_conduction_band_eV": 3.3}]}, "structure": {"origin_choice": 2, "cell": {"a": 4.97, "c": 10.991}, "sites": [["Lu", "4a", 0, 0.25, 0.125], ["V", "4b", 0, 0.25, 0.625], ["O", "16f", 0.1502, 0.006, 0.2938]], "relaxed_in": "r²SCAN", "starting_structure": "a calculated one from the Materials Project"}, "ground_state": {"method": "r²SCAN", "program": "our DFT code", "energy_above_hull_meV_per_atom": 21, "magnetic_order": "none"}, "notes_on_the_results": {"notes": ["VASP then ran HSE06 on four of the defect's structures and on the perfect cell, with the atoms held. Those are the states that were stable in r²SCAN or might become so, and the hybrid hasn't tested any other charge. The valence-band top is the perfect cell's highest level, moved by r²SCAN's step from its k-point to the true top, and the gap of 4.2 eV is HSE06's by our DFT code.", "As the Fermi level rises through the gap, the defect's charge goes from +1 to 0, then −1. (+1/0) lies 0.85 eV above the valence-band top and 3.32 eV below the conduction-band bottom. (0/−1) lies 0.87 eV above the valence-band top and 3.30 eV below the conduction-band bottom.", "Counting from the valence-band top, the study from r²SCAN's energies, in the same gap, has (+1/0) unsettled at 0.21 eV; (0/−1) at 1.18 eV. That study's energy at a charge of 0 isn't plain r²SCAN's, whose self-interaction tends to spread a carrier. The trapped hole's energy is taken from its orbital, as calculated in the same structure without that carrier.", "At a charge of −1, it has 4 O at 1.67 Å, where V had 4 O at 1.72 Å. At a charge of 0, with one unpaired electron and 64% of the atoms' spin on one O, it has 4 O at 1.63 to 1.71 Å, where V had 4 O at 1.72 Å. At a charge of +1, it has 5 O at 1.61 to 1.82 Å, where V had 4 O at 1.72 Å, and lies 0.7 Å off the site, and one O atom has moved 1.0 Å off its site, and two O have formed a bond of 1.55 Å.", "At a charge of 0, HSE06 leaves a force of 0.7 eV/Å, net of any in the perfect cell, on an atom, so that state might gain up to some tenths of an eV by relaxing. With self-interaction taken out, the study in r²SCAN traps a hole 1.18 eV from the valence-band top, at a charge of 0. Methods can differ by half an eV or more on such a carrier, even on one structure.", "The charge 0 is stable by only 0.01 eV, which is within this method's error, so it may not be stable at all. In the study in r²SCAN, the last hole at a charge of +1 is bound hardly more deeply, if at all, than one that traps itself in the perfect crystal, which gains 0.23 eV with its self-interaction avoided. So it may belong or pass to the host, and that charge may not be stable. In such a compound of V, HSE06's gap may be too wide as well as too narrow, and the levels' depths err with it.", "The remaining notes are on the crystal's structure and ground state.", "The crystal's relaxation began in space group C2/c with 12 atoms in the primitive cell, and ended within 0.03 Å of the higher symmetry of space group I4_1/a.", "The crystal lies 21 meV per atom above another structure of this formula, a measured one (COD 9013518) in space group I4_1/amd."]}, "run_times": {"this_property": ["Our DFT code, r²SCAN single point (12 atoms, 75 k-points): 6 s on 4 vCPUs (AMD EPYC).", "Our DFT code, HSE06 single point with band energies (12 atoms, 75 k-points, bands at 2 k-points): 39 s on 16 vCPUs (AMD EPYC).", "Our DFT code, r²SCAN single point with band energies (12 atoms, 128 k-points, bands at 4 k-points): 9 s on 4 vCPUs (AMD EPYC).", "Our DFT code, r²SCAN DFPT Γ-point phonons, permittivity and Born charges with their ground state (12 atoms, 128 k-points, further k-points of its own for the field's response): 24 s on 16 vCPUs (AMD EPYC).", "pydefect, finite-size charge corrections, 23 runs: 2 to 4 s each on 4 vCPUs, summing to 56 s.", "Its runs, timed or not, include those on the perfect crystal, and the semilocal search for the defect's structures."]}}